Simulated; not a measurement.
{"formula": "Cs2Cu2TiSe4", "space_group": "P4_2/mcm", "property": "electric field gradients and quadrupole couplings", "method": {"name": "r²SCAN+rVV10", "program": "dft", "known_error": "In our tests on 74 crystals, 83 quadrupole couplings of various elements lay typically 10% from the measured ones, and within 25% four times in five, though small ones can be far off."}, "notes": ["The gradients are for atoms at rest. Vzz is the tensor's principal value of largest size. A coupling is the size of eQVzz/h, for the isotope's tabulated quadrupole moment Q (Stone, IAEA, INDC(NDS)-0833, 2021).", "The remaining notes are on the crystal's structure and ground state.", "r²SCAN+rVV10 puts Cu's and Ag's filled d levels too high, so such a compound's gap is typically 0.6 to 1.1 eV too narrow, and can close."], "values": {"sites": {"Cs": {"Vzz_1e21_V_per_m2": -6.44, "asymmetry": 0.39, "isotope": "133Cs", "quadrupole_coupling_size_MHz": 0.534, "highest_NQR_line_MHz": 0.113}, "Cu": {"Vzz_1e21_V_per_m2": 1.59, "asymmetry": 0.31, "Vzz_axis": "along c", "isotope": "63Cu", "quadrupole_coupling_size_MHz": 8.46, "highest_NQR_line_MHz": 4.29}, "Ti": {"Vzz_1e21_V_per_m2": 0.8, "asymmetry": 0.0, "isotope": "49Ti", "quadrupole_coupling_size_MHz": 4.76, "highest_NQR_line_MHz": 1.02}, "Se": {"Vzz_1e21_V_per_m2": 10.2, "asymmetry": 0.59}}}, "structure": {"cell": {"a": 5.815, "c": 14.292}, "sites": [["Cs", "4i", 0.2592, 0.2592, 0], ["Cu", "4e", 0, 0.5, 0.25], ["Ti", "2b", 0, 0, 0.25], ["Se", "8o", 0.242, 0.242, 0.3439]], "relaxed_in": "r²SCAN+rVV10", "starting_structure": "a measured one from the Crystallography Open Database"}, "ground_state": {"method": "r²SCAN+rVV10", "program": "dft", "energy_above_hull_meV_per_atom": 0, "magnetic_order": "none"}, "notes_on_the_results": {"notes": ["By Löwdin's projections, Cu's d orbitals hold 9.77 electrons, and dxy + dx²−y² − (dxz + dyz)/2 − dz² is −0.01, with z along the axis of Vzz. These counts move charge from anions to cations, so they compare only between sites with like neighbours, and to about 0.03 electron. A positive imbalance makes Vzz more positive, but uneven p orbitals, which aren't counted, often outweigh it."]}, "run_times": {"this_property": ["r²SCAN+rVV10 single point with electric field gradients (18 atoms, 100 k-points): 31 s on 4 vCPUs (AMD EPYC).", "r²SCAN+rVV10 single point (18 atoms, 100 k-points): 48 s on 4 vCPUs (AMD EPYC).", "Together these used 5.3 vCPU-minutes."]}}